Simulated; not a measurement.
{"material": "A free film of monoclinic (P2₁/c) HfO2 with (011) faces, 7 layers of cations thick, at its crystal's own lattice, bare", "series": ["A free film of monoclinic (P2₁/c) HfO2 with (011) faces, at its crystal's own lattice, bare. What changes is the thickness.", "A free film of a compound in the phase monoclinic (P2₁/c) with (011) faces, 7 layers of cations thick, at its crystal's own lattice, bare. What changes is the compound.", "A free film of HfO2 with faces that come from the fluorite cube's {110}, 7 layers of cations thick, at its crystal's own lattice, bare. What changes is the phase and its face."], "method": "Plane-wave PAW DFT in VASP 6.6.1, with static nuclei and a 600 eV cutoff, on a neutral periodic film of Hf14O28 with 14 Å of vacuum and a dipole correction. It was cut from the crystal's r²SCAN+rVV10 structure (indexed on a cell of 5.087, 5.183 and 5.249 Å at 90.0°, 99.3° and 90.0°), with a face of 5.087 × 7.377 Å at 83.4°. Energies are on a 3×1 k-mesh that is shifted off Γ. Levels are on a 2×2 one with Γ, which can miss a band's edge, and so are HSE06's energies, as differences from r²SCAN+rVV10's. One-shot HSE06 is HSE06's energy and levels on r²SCAN+rVV10's orbitals, without self-consistency. There is no vibrational energy, substrate or electrode. The learned potential PET-MAD, with an electrostatic term of ours, relaxed 474 arrangements of a face on 1 cut between the layers of cations, with the inside held, and then 18 whole films. It also relaxed 2 starts made from the forms that like films take at another thickness or strain, in a smaller cell or in a like compound. With steps from PET-MAD, r²SCAN+rVV10 relaxed 2 structures, and this is the lowest that keeps the phase. The others ended +0.00 eV from it. No larger cell was searched, and no other phase unless this film or a like one fell into it. Every atom was free, with no symmetry. The other functionals' values are single points on that structure and on its crystal's. By our own marks, a film keeps its phase if at most a twentieth of its middle layers' bonds break, as few are new, and as vectors they lie within 0.42 Å of the crystal's on average. A bond that moves by over 1.2 Å counts as broken.", "known_errors": ["r²SCAN+rVV10's bare surface energies, as means over Wulff shapes, against 17 measured on oxides, nearly all by calorimetry on powders: 28% off on average (our mark is 25%), and 7 are too large in size; the changes between them are 79% off (mark 50%), and 37 of 49 go the right way. This missed our marks. The measurements disagree too: monoclinic ZrO2 has 3.45 J/m² by its heat of solution (Radha et al., 2009), and 1.93 by that of adsorbing water (Drazin and Castro, 2015).", "r²SCAN+rVV10's shifts of the outer atoms, against 18 from diffraction on TiO2, Al2O3, MgO and ZnO: 64% off on average (our mark is 40%), and 12 are too large in size; 16 of 18 have the right sign. This missed our marks.", "The crystals' ionisation energies in HSE06, one-shot or self-consistent, against 9 from photoemission on oxides and GaN: 7% off on average (our mark is 10%), and 3 are too large in size; the changes between them are 71% off (mark 50%), and 24 of 27 go the right way. This missed our marks.", "A search with twice the effort, from another seed, found a lower form, by over 0.02 J/m², in 0 of 40 bare films that keep their phase. The largest gain was 0.00 J/m², or 0% of their mean surface energy.", "The records give the forms so found, but a film with no such start may have missed as much.", "In PBEsol, Quantum ESPRESSO's energies for each area differ from VASP's by 1.1% on average, in 82 of our bare films.", "On average over the 348 of our bare HfO2 films that had both, one-shot HSE06 differs from self-consistent HSE06 by 0.3% in the energy for each area, +0.05 eV (+0.6%) in the ionisation energy and +0.13 eV (+2.5%) in the gap.", "Another code, our DFT code, with its own PAW files, puts the polar, antipolar and tetragonal crystals' r²SCAN+rVV10 energies over the monoclinic's within 2.1 meV per cation of VASP's, and within 3.5%."], "thickness_at_the_crystal's_density_nm": 1.28, "r²SCAN+rVV10_phase": "Of the 67 bonds that its middle has as cut, it has broken 0, and it has made 0 new. As vectors they lie 0.06 Å from the crystal's. The coordination there is 6.8. So it keeps its phase.", "energies": {"about": "The film's energy over that of its crystal, for the area of its two faces, so it's their mean.", "surface_energy_J_per_m2": {"r²SCAN+rVV10": 2.152, "r²SCAN": 1.908, "PBEsol": 1.791, "LDA": 2.029, "one-shot HSE06": 1.765, "HSE06": 1.759, "spread_as_percent_of_the_main_value": 18}, "the_compound's_usual_phase": "monoclinic (P2₁/c)", "the_film's_energy_over_that_phase's_crystal_meV_per_cation": {"r²SCAN+rVV10": 715.3, "r²SCAN": 634.1, "PBEsol": 595.3, "LDA": 674.2, "one-shot HSE06": 586.5, "HSE06": 584.7}}, "r²SCAN+rVV10_stress": {"about": "The film's stress beyond its crystal's, as the mean of its two faces. It's positive where a face would shrink, and x is along the cell's first axis.", "surface_stress_N_per_m": {"xx": -0.56, "yy": 3.97, "xy": 0.08}}, "levels_eV": {"the_top's_vacuum_over_the_bottom's": {"r²SCAN+rVV10": -0.49, "r²SCAN": -0.49, "PBEsol": -0.47, "LDA": -0.46, "HSE06": -0.51}, "about_the_edges": "Against the vacuum beside each face. The film's own edges are its last filled and first empty levels, wherever in the film they lie. The crystal's edges are those of the bulk, placed by the mean potential at the middle layers' cations, so they leave out surface states and confinement.", "the_film's_own_edges": {"r²SCAN+rVV10": {"top": {"ionisation_energy": 5.98, "electron_affinity": 1.85}, "bottom": {"ionisation_energy": 6.47, "electron_affinity": 2.34}, "gap": 4.13}, "one-shot HSE06": {"top": {"ionisation_energy": 6.76, "electron_affinity": 1.59}, "bottom": {"ionisation_energy": 7.25, "electron_affinity": 2.08}, "gap": 5.17}, "HSE06": {"top": {"ionisation_energy": 6.68, "electron_affinity": 1.66}, "bottom": {"ionisation_energy": 7.19, "electron_affinity": 2.17}, "gap": 5.02}}, "the_crystal's_edges": {"r²SCAN+rVV10": {"top": {"ionisation_energy": 6.37, "electron_affinity": 1.81}, "bottom": {"ionisation_energy": 6.86, "electron_affinity": 2.3}, "gap": 4.56}, "one-shot HSE06": {"top": {"ionisation_energy": 7.1, "electron_affinity": 1.35}, "bottom": {"ionisation_energy": 7.59, "electron_affinity": 1.84}, "gap": 5.75}, "HSE06": {"top": {"ionisation_energy": 7.03, "electron_affinity": 1.38}, "bottom": {"ionisation_energy": 7.54, "electron_affinity": 1.89}, "gap": 5.65}}}, "r²SCAN+rVV10_structure": {"about": "Coordinations are Hoppe's effective ones, with their weighted bond lengths. An anion's charge is Bader's, with its hydrogens'. A face's anions are those down to 1.2 Å under its outer layer of cations.", "space_group_within_0.05_A": "P1", "its_cut_leaves_two_like_faces": false, "the_crystal": {"coordination": 6.8, "bond_A": 2.125, "bader_charge_e": 2.65, "anions": ["4 O on 3 cations at 2.08 Å, -1.30 e", "4 O on 4 cations at 2.19 Å, -1.35 e"]}, "layers_of_cations_from_the_top": {"coordination": [5.3, 6.4, 6.8, 6.7, 6.8, 6.2, 4.6], "bond_A": [2.062, 2.119, 2.123, 2.128, 2.126, 2.106, 2.049], "bader_charge_e": [2.58, 2.64, 2.65, 2.65, 2.66, 2.64, 2.57]}, "spacings_between_them_A": [1.256, 2.268, 1.488, 2.15, 1.542, 2.037], "their_changes_from_the_crystal's_percent": [-17.6, 6.0, -2.3, 0.5, 1.2, -4.8], "each_face's_anions_and_any_foreign_ones_inside": {"top": ["1 O on 2 cations at 1.97 Å, -1.22 e", "4 O on 3 cations at 2.11 Å, -1.32 e"], "bottom": ["3 O on 2 cations at 2.04 Å, -1.29 e", "1 O on 3 cations at 2.11 Å, -1.28 e"]}, "cell_A": [[5.087, 0.0, 0.0], [0.849, 7.328, 0.0], [0.0, 0.0, 26.3]], "fractional_positions": {"O": "0.3297 0.9963 0.7342; 0.9062 0.6298 0.7288; 0.8226 0.1517 0.7229; 0.3177 0.3571 0.6954; 0.4769 0.6694 0.6861; 0.9898 0.8705 0.6550; 0.8777 0.3863 0.6493; 0.5160 0.0101 0.6438; 0.3900 0.4990 0.5955; 0.0258 0.1290 0.5890; 0.9195 0.6456 0.5835; 0.4204 0.8457 0.5511; 0.5714 0.1661 0.5480; 0.0678 0.3671 0.5159; 0.9654 0.8861 0.5111; 0.5949 0.5101 0.5056; 0.4816 0.0004 0.4554; 0.1066 0.6275 0.4496; 0.0046 0.1437 0.4431; 0.4999 0.3474 0.4126; 0.6488 0.6658 0.4099; 0.1578 0.8640 0.3764; 0.0403 0.3957 0.3732; 0.6788 0.0002 0.3634; 0.5431 0.4823 0.3164; 0.1902 0.1349 0.3155; 0.0156 0.6574 0.2967; 0.7840 0.1592 0.2658", "Hf": "0.6804 0.4229 0.7133; 0.6734 0.8896 0.7104; 0.1581 0.1220 0.6731; 0.1477 0.5963 0.6552; 0.7567 0.9255 0.5840; 0.7570 0.3796 0.5718; 0.2316 0.6313 0.5272; 0.2386 0.0884 0.5154; 0.8336 0.4244 0.4458; 0.8449 0.8776 0.4333; 0.3198 0.1334 0.3883; 0.3237 0.5900 0.3735; 0.9343 0.9458 0.3069; 0.9031 0.3872 0.3000"}}, "run_times": ["a crystal's r²SCAN+rVV10 relaxation in VASP, with steps from PET-MAD (12 atoms): 473 s on 16 vCPUs (AMD EPYC).", "a search of the faces with the learned potential PET-MAD, 2 runs (42 atoms): 213 to 454 s each on 16 vCPUs (AMD EPYC, Intel Xeon).", "a film's r²SCAN+rVV10 relaxation in VASP, with steps from PET-MAD, 2 runs (42 atoms): 475 to 607 s each on 16 vCPUs (AMD EPYC, Intel Xeon).", "relaxations with the learned potential PET-MAD (42 atoms): 44 s on 8 vCPUs (AMD EPYC).", "a film's single points in VASP, in r²SCAN+rVV10, r²SCAN, PBEsol and the LDA, with Bader's charges by critic2 (42 atoms): 608 s on 16 vCPUs (AMD EPYC).", "a film's one-shot HSE06 single point in VASP, after one in r²SCAN+rVV10 (42 atoms): 521 s on 16 vCPUs (AMD EPYC).", "a film's HSE06 single point in VASP, after one in r²SCAN+rVV10 (42 atoms): 2,041 s on 32 vCPUs (Intel Xeon).", "a crystal's single points in VASP, in r²SCAN+rVV10, r²SCAN, PBEsol and the LDA, with Bader's charges by critic2 (12 atoms): 224 s on 8 vCPUs (AMD EPYC).", "a crystal's one-shot HSE06 single point in VASP, after one in r²SCAN+rVV10, 2 runs (12 atoms): 135 to 172 s each on 8 vCPUs (AMD EPYC).", "a crystal's HSE06 single point in VASP, after one in r²SCAN+rVV10, 2 runs (12 atoms): 583 to 598 s each on 32 vCPUs (AMD EPYC).", "a crystal's single points in VASP, in r²SCAN+rVV10, r²SCAN, PBEsol and the LDA, with Bader's charges by critic2 (12 atoms): 176 s on 16 vCPUs (AMD EPYC)."]}